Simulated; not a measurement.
{"case": "F as an interstitial at the interface of NiSi₀.₅Ge₀.₅(10-1) on Si₀.₅Ge₀.₅(111)", "method": "The results below are calculated by density functional theory, and not measured. Each follows the name of its functional. The learned potential PET-MAD relaxed 365 starting structures. From its lowest, the roomiest holes and displacements of the best, r²SCAN in our DFT code (PAW, 500 eV, Gaussian smearing of 0.1 eV) relaxed 36 to 0.02 eV/Å on a shifted 3×3 k-mesh, and gave the listed sites' values on 6×5. The slab has a dipole correction. Its two ends are held, at the distance that PET-MAD's relaxation or else the clean cell gave, unless r²SCAN's stress across it was over 0.3 GPa and so reset that. HSE06, also in our DFT code, ran on the whole cell at r²SCAN's structures. Its value is its difference from r²SCAN on 3×3, added to r²SCAN's. Taking that on 2×2 instead moves the energies and shifts that are given by up to 0.06 eV. For 4 of HSE06's sites our DFT code warned that a state with a gap or unpaired electrons might lie lower, which wasn't pursued. Band edges are the bulk crystal's in the same functional, placed in the cell by the potential at its atoms. For the lower density, only each region's lowest site, and any undistorted rival of a distorted one, were relaxed again by r²SCAN in a wider cell, with spin where they had it and values on 3×3. The meshes leave a change of under about 0.03 eV between the densities unresolved. A site has spin only where a moment is given. Nothing has spin–orbit coupling.", "check_against_measurements": "This method failed its check against measurements: r²SCAN missed 14 segregation and partition energies at silicides and germanides by 0.46 eV (root mean square), against 0.28 eV for guessing zero, though nearly all of those rest on one study each and about half weren't at equilibrium. Its shifts at the lowest site missed 22 measured changes in the effective barrier, mostly at unknown densities of dopant, by 0.26 eV, against 0.29 eV for guessing no change, and had the right sign for only 11 of the 15 that were 0.1 eV or more. No measurement tested the segregation energy from the semiconductor's interior, which site is lowest, the barriers themselves, or any value in HSE06 or at the lower density.", "numerical_checks": "In 24 cases at contacts, r²SCAN single points in VASP came within 0.08 eV of our DFT code's for one segregation energy each and any shift, and a finer k-mesh moved those by up to 0.04 eV. A longer search found no lower site for that energy but for a form of Se in Si that only a dense sheet can take. A slab thinner by a fifth moved four dopants' energies at one contact by up to 0.07 eV from the semiconductor's interior and 0.13 eV from the metal's.", "limits": "This is one ordered interface at 0 K, with one dopant atom in each cell. It has no steps, dislocations, vacancies, clusters or second phases, which can dominate a real sample, and nothing tests whether so much of the dopant would dissolve.", "interface": "Calculated figures here are r²SCAN's, unless another method is named. NiSi₀.₅Ge₀.₅ (MnP type, with a = 5.21, b = 3.38 and c = 5.72 Å before straining) is laid with its (10-1) face on Si₀.₅Ge₀.₅(111), and its [1 0 1] direction along the semiconductor's [0 −1 1]. The semiconductor has r²SCAN's own lattice, and the contact is strained to fit it, by +1.4% along that direction and +0.5% across it. That leaves it under a mean tension of 2.2 GPa, which a relaxed film lacks. That stress lowers a dopant's energy inside the contact by about 0.07 eV for each 5 Å³ that it adds, and does the opposite for one that shrinks the crystal. This orientation was picked because it fits a small cell, and needn't be the one in which a real film grows. The SiGe is an ordered stand-in for the random alloy, in which every atom has two Si and two Ge neighbours. The contact's Si and Ge are ordered too. The Si₀.₅Ge₀.₅ ends in a plane of 2 Ge and 2 Si. The next plane has 2 Si and 2 Ge, and the one over it 4 Ni and 2 Ge. At the interface, 2 Si and 1 Ge lie off the contact's own sites, and are counted with it. The bonds from the semiconductor to the contact, up to 1.2 times the sum of the covalent radii, are 2 Ge–Ge of 2.40 to 2.42 Å and 2 Si–Si of 2.38 to 2.44 Å. The slab has 30 Å of the semiconductor under 16 Å of the contact. The contact's far face is held on the strained crystal's sites, and is bare. Hydrogen closes every bond of the semiconductor's far face. The learned potential PET-MAD searched over where each crystal ends and how the two lie, with single atoms of Ni and Si added or removed, and r²SCAN relaxed 10 of its lowest structures. The lowest of those was taken. Short anneals with that potential then found no lower arrangement of the same atoms. The search may have missed a lower structure, and kept only abrupt ones, so any mixing or further reaction of the two crystals is left out. The structure wasn't compared with a measured one.", "definitions": "The segregation energy is that of the cell with F on the lowest site found at the interface, less that with it on the lowest found in one side's interior, both as an interstitial. It is negative where the dopant prefers the interface, which reaches from about 3.2 Å under the boundary to 3.6 Å over it. The boundary is the height at which Si₀.₅Ge₀.₅, below, meets NiSi₀.₅Ge₀.₅. The energies in sites count from that lowest site at the interface. Every cell is neutral and has one dopant, so in an interior too the dopants form a sheet. Its carriers can pass to the other side, 1 to 2 nm away, so that reference isn't a bulk crystal's at a set Fermi level. The shift is the doped cell's barrier for electrons less the clean cell's, from the electrostatic potential at the deep atoms of each side, so that it includes any band bending in the first 1 to 2 nm. The barrier for holes changes by as much the other way. A barrier lies between the Fermi level and a band edge of bulk Si₀.₅Ge₀.₅, and is negative where the Fermi level is in that band. F was also tried in place of Ge, Ni or Si, with DFT only where the potential put that near the lowest. Sites that replace different atoms are compared at the chemical potentials that the crystals Si, Ge and Ni₂SiGe set.", "warnings": ["Some of these results are doubtful; see the notes after them."], "dopant_density_in_1e14_per_cm2": 1.88, "segregation_energy_eV": {"from the interior of Si₀.₅Ge₀.₅": {"r2SCAN": -1.46, "HSE06": -1.4}, "from the interior of NiSi₀.₅Ge₀.₅": {"r2SCAN": -2.56, "HSE06": -2.62}}, "electron_barrier_shift_eV": {"r2SCAN": 0.25, "HSE06": 0.3}, "lowest_site_at_the_interface": {"relaxed_in": "r2SCAN", "place": "the interface", "sort": "as an interstitial", "height_over_the_boundary_A": 0.4, "neighbours": "1 Ge at 1.89 Å"}, "partition_energy_eV": {"inside NiSi₀.₅Ge₀.₅ less inside Si₀.₅Ge₀.₅": {"r2SCAN": 1.1, "HSE06": 1.22}}, "barriers_eV": {"r2SCAN": {"clean": {"for electrons": 0.35, "for holes": 0.25}, "doped": {"for electrons": 0.6, "for holes": 0.0}}, "HSE06": {"clean": {"for electrons": 0.48, "for holes": 0.44}, "doped": {"for electrons": 0.78, "for holes": 0.14}}}, "at_a_lower_density_in_r2SCAN": {"dopant_density_in_1e14_per_cm2": 0.94, "segregation_energy_eV": {"from the interior of Si₀.₅Ge₀.₅": -1.41, "from the interior of NiSi₀.₅Ge₀.₅": -2.72}, "electron_barrier_shift_eV": 0.13, "neighbours_at_the_interface": "1 Ge at 1.90 Å"}, "over_all_sorts_of_site_in_r2SCAN": {"lowest_sort": {"at the interface": "in place of Si", "inside Si₀.₅Ge₀.₅": "as an interstitial", "inside NiSi₀.₅Ge₀.₅": "in place of Ni"}, "segregation_energy_eV": {"from the interior of Si₀.₅Ge₀.₅": -1.99, "from the interior of NiSi₀.₅Ge₀.₅": -2.35}, "electron_barrier_shift_eV": 0.1}, "sites": [{"relaxed_in": "r2SCAN", "place": "the interior of Si₀.₅Ge₀.₅", "sort": "as an interstitial", "height_over_the_boundary_A": -16.0, "neighbours": "2 Si at 1.77 Å", "counts_as_the_interface": false, "energy_eV": {"r2SCAN": 1.46, "HSE06": 1.4}, "raises_the_upper_ends_levels_against_the_lowers_by_eV": {"r2SCAN": 0.48}}, {"relaxed_in": "r2SCAN", "place": "the interior of Si₀.₅Ge₀.₅", "sort": "as an interstitial", "height_over_the_boundary_A": -13.2, "neighbours": "1 Si at 1.77 Å", "counts_as_the_interface": false, "energy_eV": {"r2SCAN": 1.49}, "raises_the_upper_ends_levels_against_the_lowers_by_eV": {"r2SCAN": -0.41}}, {"relaxed_in": "r2SCAN", "place": "the interface", "sort": "as an interstitial", "height_over_the_boundary_A": 0.2, "neighbours": "1 Si at 1.73 Å", "counts_as_the_interface": true, "energy_eV": {"r2SCAN": 0.26}, "electron_barrier_shift_eV": {"r2SCAN": 0.3}}, {"relaxed_in": "r2SCAN", "place": "the interface", "sort": "in place of Si", "height_over_the_boundary_A": 0.2, "neighbours": "1 Si at 1.62 Å", "replaces_atom": 81, "moved_off_that_site_A": 1.3, "counts_as_the_interface": true, "energy_eV": {"r2SCAN": -0.53, "HSE06": -0.61}, "electron_barrier_shift_eV": {"r2SCAN": 0.1, "HSE06": 0.11}}, {"relaxed_in": "r2SCAN", "place": "the interface", "sort": "as an interstitial", "height_over_the_boundary_A": 0.4, "neighbours": "1 Ge at 1.89 Å", "counts_as_the_interface": true, "energy_eV": {"r2SCAN": 0.0, "HSE06": 0.0}, "electron_barrier_shift_eV": {"r2SCAN": 0.25, "HSE06": 0.3}}, {"relaxed_in": "r2SCAN", "place": "the interface", "sort": "as an interstitial", "height_over_the_boundary_A": 0.6, "neighbours": "1 Ge at 1.87 Å", "counts_as_the_interface": true, "energy_eV": {"r2SCAN": 0.22}, "electron_barrier_shift_eV": {"r2SCAN": 0.25}}, {"relaxed_in": "r2SCAN", "place": "the interface", "sort": "as an interstitial", "height_over_the_boundary_A": 1.0, "neighbours": "1 Si at 1.73 Å and 1 Ni at 2.04 Å", "counts_as_the_interface": true, "energy_eV": {"r2SCAN": 0.27}, "electron_barrier_shift_eV": {"r2SCAN": -0.05}}, {"relaxed_in": "r2SCAN", "place": "the interior of NiSi₀.₅Ge₀.₅", "sort": "as an interstitial", "height_over_the_boundary_A": 7.6, "neighbours": "1 Si at 1.65 Å and 1 Ni at 2.05 Å", "largest_move_of_another_atom_A": 0.8, "counts_as_the_interface": false, "energy_eV": {"r2SCAN": 2.56, "HSE06": 2.62}}, {"relaxed_in": "r2SCAN", "place": "the interior of NiSi₀.₅Ge₀.₅", "sort": "as an interstitial", "height_over_the_boundary_A": 7.6, "neighbours": "1 Si at 1.65 Å and 1 Ni at 2.08 Å", "largest_move_of_another_atom_A": 0.8, "counts_as_the_interface": false, "energy_eV": {"r2SCAN": 2.6}}, {"relaxed_in": "r2SCAN", "place": "the interior of NiSi₀.₅Ge₀.₅", "sort": "in place of Ni", "height_over_the_boundary_A": 7.9, "neighbours": "1 Si at 1.64 Å", "replaces_atom": 134, "moved_off_that_site_A": 1.1, "counts_as_the_interface": false, "energy_eV": {"r2SCAN": 1.81}}], "change_in_an_electrons_potential_energy": {"about": "In r²SCAN, with the dopant on that lowest site: the median over the other atoms in slices of 4 Å, against the deep atoms of Si₀.₅Ge₀.₅.", "height_over_the_boundary_A": [-30, -26, -22, -18, -14, -10, -6, -2, 2, 6, 10, 14, 16], "eV": [0.0, 0.0, 0.0, 0.0, 0.0, 0.01, 0.02, 0.04, -0.18, -0.23, -0.25, -0.25, -0.25]}, "structures": {"about": "Cartesian positions in Å, both relaxed in r²SCAN. The doped one has the lowest site at the interface, and began from PET-MAD's relaxed structure. Atoms count from 1.", "cell": [[0.0, 6.7959, 0.0], [-7.8472, 0.0, 0.0], [0.0, 0.0, 61.7188]], "boundary_z": 38.8, "held_atoms": [1, 2, 3, 4, 13, 14, 15, 16, 25, 26, 27, 28, 126, 127, 128, 129, 130, 131, 132, 133, 145, 146, 147, 148, 149, 150, 151, 152], "clean": ["Si -3.906 2.321 8.062", "Ge -1.944 1.154 8.769", "Ge -1.944 5.625 8.037", "Si -3.906 4.532 8.863", "Si -3.904 4.570 11.219", "Ge -1.942 3.422 11.992", "Ge -1.942 1.106 11.210", "Si -3.903 6.789 12.037", "Si -3.902 0.033 14.403", "Ge -1.940 5.692 15.195", "Ge -1.940 3.374 14.430", "Si -3.901 2.250 15.237", "Si -7.829 2.321 8.062", "Ge -5.868 1.154 8.769", "Ge -5.868 5.625 8.037", "Si -7.829 4.532 8.863", "Si -7.827 4.570 11.219", "Ge -5.865 3.422 11.992", "Ge -5.865 1.106 11.210", "Si -7.827 6.789 12.037", "Si -7.825 0.033 14.403", "Ge -5.863 5.692 15.195", "Ge -5.864 3.374 14.430", "Si -7.825 2.250 15.237", "H -3.906 2.386 6.569", "H -1.944 5.560 6.500", "H -7.829 2.386 6.569", "H -5.867 5.560 6.500", "Si -3.900 2.293 17.605", "Ge -1.938 1.160 18.400", "Ge -1.938 5.640 17.634", "Si -3.900 4.512 18.438", "Si -3.898 4.554 20.808", "Ge -1.935 3.423 21.605", "Ge -1.936 1.108 20.837", "Si -3.897 6.775 21.639", "Si -3.896 0.022 24.008", "Ge -1.933 5.687 24.804", "Ge -1.933 3.370 24.044", "Si -3.894 2.240 24.847", "Si -3.891 2.283 27.218", "Ge -1.930 1.147 28.023", "Ge -1.931 5.635 27.240", "Si -3.897 4.510 28.033", "Si -3.898 4.558 30.398", "Ge -1.944 3.420 31.182", "Ge -1.926 1.091 30.467", "Si -3.894 6.763 31.275", "Si -3.888 0.005 33.658", "Ge -1.907 5.667 34.411", "Ge -1.955 3.369 33.606", "Si -3.898 2.238 34.457", "Si -7.823 2.293 17.605", "Ge -5.861 1.160 18.401", "Ge -5.861 5.640 17.634", "Si -7.823 4.512 18.437", "Si -7.821 4.554 20.807", "Ge -5.859 3.422 21.607", "Ge -5.859 1.108 20.838", "Si -7.821 6.775 21.637", "Si -7.820 0.023 24.006", "Ge -5.859 5.688 24.803", "Ge -5.857 3.370 24.046", "Si -7.819 2.240 24.847", "Si -7.817 2.281 27.219", "Ge -5.852 1.153 28.017", "Ge -5.859 5.638 27.238", "Si -7.817 4.505 28.041", "Si -7.816 4.548 30.409", "Ge -5.849 3.424 31.203", "Ge -5.847 1.101 30.457", "Si -7.800 6.758 31.264", "Si -7.788 0.004 33.639", "Ge -5.835 5.655 34.498", "Ge -5.850 3.370 33.639", "Si 0.010 2.257 34.374", "Si -3.887 2.290 36.835", "Ge -1.939 1.128 37.555", "Ge -1.864 5.598 36.844", "Si -3.779 4.477 37.743", "Si -3.250 4.398 40.062", "Ge -1.366 1.008 39.908", "Si -0.017 2.304 36.712", "Ge -5.905 1.178 37.484", "Ge -5.824 5.570 36.982", "Si -7.809 4.441 37.780", "Si -0.032 4.397 40.213", "Ge -6.777 1.083 39.715", "Ni -7.041 1.016 43.625", "Ni -2.861 2.677 43.672", "Ni -1.629 2.956 41.282", "Ni -5.666 0.993 41.605", "Si -1.393 1.013 42.777", "Ge -4.016 2.609 41.501", "Si -7.208 2.757 42.037", "Ge -4.613 1.006 43.746", "Ni -5.162 2.776 45.259", "Ni -1.363 1.008 45.104", "Si -4.884 1.009 46.758", "Ge -7.519 2.696 45.303", "Si -2.892 2.709 45.951", "Ni -6.908 4.399 43.721", "Ni -2.855 6.140 43.669", "Ni -1.629 5.855 41.274", "Ni -5.728 4.419 41.356", "Si -1.311 4.407 43.018", "Ge -4.003 6.200 41.497", "Si -7.222 6.054 42.050", "Ge -4.546 4.410 43.537", "Ni -5.162 6.037 45.263", "Ni -1.386 4.408 45.219", "Si -4.858 4.407 46.818", "Ge -7.516 6.117 45.295", "Si -2.891 6.105 45.949", "Ni -2.613 1.008 47.487", "Ni -6.414 2.699 47.554", "Ge -0.268 1.008 47.418", "Ni -6.165 1.009 51.337", "Ni -2.096 2.706 51.377", "Ni -0.865 2.705 49.052", "Ni -4.913 1.009 49.025", "Si -0.564 1.009 50.609", "Ge -3.216 2.701 49.153", "Si -6.453 2.704 49.809", "Ge -3.811 1.009 51.281", "Ni -1.909 1.009 55.179", "Ni -5.703 2.708 55.219", "Ni -4.457 2.708 52.899", "Ni -0.663 1.009 52.860", "Si -4.171 1.009 54.442", "Ge -6.812 2.708 52.979", "Si -2.195 2.708 53.636", "Ge -7.401 1.009 55.099", "Ni -2.597 4.407 47.527", "Ni -6.414 6.115 47.555", "Ge -0.247 4.408 47.432", "Ni -6.166 4.407 51.332", "Ni -2.096 6.108 51.377", "Ni -0.865 6.108 49.052", "Ni -4.912 4.407 49.046", "Si -0.570 4.407 50.609", "Ge -3.217 6.112 49.153", "Si -6.453 6.110 49.809", "Ge -3.807 4.407 51.290", "Ni -1.909 4.407 55.179", "Ni -5.703 6.106 55.219", "Ni -4.457 6.106 52.899", "Ni -0.663 4.407 52.860", "Si -4.171 4.407 54.442", "Ge -6.812 6.106 52.979", "Si -2.195 6.106 53.636", "Ge -7.401 4.407 55.099"], "doped": ["Si -3.906 2.321 7.990", "Ge -1.944 1.154 8.697", "Ge -1.944 5.625 7.965", "Si -3.906 4.532 8.790", "Si -3.899 4.552 11.146", "Ge -1.936 3.402 11.919", "Ge -1.936 1.088 11.137", "Si -3.897 6.769 11.964", "Si -3.892 -0.002 14.331", "Ge -1.929 5.655 15.122", "Ge -1.930 3.339 14.357", "Si -3.890 2.213 15.164", "Si -7.829 2.321 7.990", "Ge -5.868 1.154 8.697", "Ge -5.868 5.625 7.965", "Si -7.829 4.532 8.790", "Si -7.822 4.552 11.146", "Ge -5.859 3.402 11.919", "Ge -5.860 1.088 11.137", "Si -7.821 6.769 11.964", "Si -7.816 -0.002 14.331", "Ge -5.853 5.655 15.121", "Ge -5.853 3.339 14.357", "Si -7.814 2.213 15.164", "H -3.906 2.386 6.497", "H -1.944 5.560 6.428", "H -7.829 2.386 6.497", "H -5.867 5.560 6.428", "Si -3.885 2.241 17.532", "Ge -1.923 1.106 18.327", "Ge -1.923 5.588 17.561", "Si -3.884 4.458 18.364", "Si -3.878 4.485 20.734", "Ge -1.915 3.351 21.532", "Ge -1.916 1.039 20.764", "Si -3.877 6.703 21.565", "Si -3.871 -0.064 23.934", "Ge -1.908 5.599 24.731", "Ge -1.908 3.284 23.970", "Si -3.868 2.151 24.773", "Si -3.861 2.179 27.145", "Ge -1.900 1.042 27.951", "Ge -1.901 5.531 27.167", "Si -3.865 4.404 27.962", "Si -3.862 4.437 30.328", "Ge -1.905 3.300 31.113", "Ge -1.891 0.972 30.395", "Si -3.859 6.642 31.201", "Si -3.850 -0.128 33.584", "Ge -1.872 5.540 34.343", "Ge -1.907 3.240 33.539", "Si -3.845 2.105 34.390", "Si -7.809 2.240 17.532", "Ge -5.846 1.105 18.327", "Ge -5.846 5.588 17.560", "Si -7.807 4.458 18.364", "Si -7.802 4.485 20.734", "Ge -5.839 3.350 21.533", "Ge -5.840 1.038 20.764", "Si -7.801 6.703 21.564", "Si -7.796 -0.064 23.933", "Ge -5.833 5.598 24.728", "Ge -5.832 3.282 23.971", "Si -7.794 2.151 24.773", "Si -7.788 2.178 27.146", "Ge -5.823 1.043 27.938", "Ge -5.828 5.531 27.162", "Si -7.786 4.400 27.968", "Si -7.780 4.428 30.337", "Ge -5.814 3.291 31.120", "Ge -5.813 0.974 30.375", "Si -7.765 6.637 31.194", "Si -7.749 -0.130 33.572", "Ge -5.795 5.491 34.395", "Ge -5.805 3.215 33.550", "Si 0.054 2.123 34.317", "Si -3.847 2.120 36.772", "Ge -1.896 0.980 37.514", "Ge -1.833 5.453 36.779", "Si -3.742 4.319 37.679", "Si -3.109 4.393 40.006", "Ge -1.201 1.064 39.866", "Si 0.029 2.141 36.663", "Ge -5.846 0.909 37.308", "Ge -5.788 5.346 36.862", "Si -7.787 4.304 37.722", "Si -0.123 4.447 40.177", "Ge -6.528 1.226 39.574", "Ni -7.064 1.049 43.621", "Ni -2.873 2.712 43.674", "Ni -1.630 2.962 41.284", "Ni -5.670 1.007 41.616", "Si -1.418 1.046 42.760", "Ge -4.042 2.677 41.507", "Si -7.222 2.805 42.051", "Ge -4.615 1.025 43.731", "Ni -5.176 2.790 45.256", "Ni -1.383 1.035 45.099", "Si -4.897 1.027 46.755", "Ge -7.538 2.721 45.302", "Si -2.910 2.729 45.948", "Ni -6.938 4.435 43.738", "Ni -2.863 6.157 43.665", "Ni -1.643 5.919 41.262", "Ni -5.780 4.510 41.387", "Si -1.329 4.442 43.013", "Ge -4.011 6.200 41.457", "Si -7.271 6.098 42.054", "Ge -4.572 4.441 43.532", "Ni -5.176 6.062 45.261", "Ni -1.405 4.431 45.223", "Si -4.874 4.423 46.812", "Ge -7.537 6.148 45.296", "Si -2.909 6.126 45.943", "Ni -2.627 1.025 47.484", "Ni -6.428 2.713 47.553", "Ge -0.285 1.023 47.416", "Ni -6.170 1.015 51.336", "Ni -2.101 2.711 51.378", "Ni -0.874 2.717 49.054", "Ni -4.923 1.021 49.023", "Si -0.569 1.017 50.609", "Ge -3.224 2.714 49.152", "Si -6.460 2.712 49.808", "Ge -3.816 1.014 51.281", "Ni -1.909 1.009 55.179", "Ni -5.703 2.708 55.219", "Ni -4.457 2.708 52.899", "Ni -0.663 1.009 52.860", "Si -4.171 1.009 54.442", "Ge -6.812 2.708 52.979", "Si -2.195 2.708 53.637", "Ge -7.401 1.009 55.100", "Ni -2.611 4.426 47.525", "Ni -6.429 6.132 47.553", "Ge -0.262 4.422 47.429", "Ni -6.169 4.413 51.330", "Ni -2.101 6.113 51.378", "Ni -0.874 6.118 49.054", "Ni -4.921 4.419 49.042", "Si -0.575 4.415 50.610", "Ge -3.225 6.125 49.153", "Si -6.460 6.119 49.808", "Ge -3.812 4.411 51.291", "Ni -1.909 4.407 55.179", "Ni -5.703 6.106 55.219", "Ni -4.457 6.106 52.899", "Ni -0.663 4.407 52.860", "Si -4.171 4.407 54.442", "Ge -6.812 6.106 52.979", "Si -2.195 6.106 53.637", "Ge -7.401 4.407 55.100", "F -6.023 3.000 39.154"]}, "notes_on_the_results": {"warnings": ["At the interface r²SCAN puts F 0.53 eV lower in place of Si, so the main values aren't those of its lowest site.", "In r²SCAN the Fermi level of the doped cell lies at or past a band edge of Si₀.₅Ge₀.₅. Carriers then limit the shift, which depends on the method's gap and the slab's thickness.", "Inside NiSi₀.₅Ge₀.₅, r²SCAN puts F 0.75 eV lower in place of Ni, so the main value from there isn't counted from its lowest site.", "In r²SCAN the segregation energy from NiSi₀.₅Ge₀.₅ changes by −0.16 eV at the lower density, so the main value isn't a lone dopant's."]}, "run_times": ["r²SCAN relaxation in our DFT code, 43 runs (152 to 153 atoms): 270 to 904 s each on 16 vCPUs (AMD EPYC, Intel Xeon).", "search of the dopant's sites with the learned potential PET-MAD (152 atoms): 618 s on 16 vCPUs (Intel Xeon).", "r²SCAN single point in our DFT code, 26 runs (2 to 153 atoms): 5 to 707 s each on 16 vCPUs (AMD EPYC).", "r²SCAN relaxation in our DFT code, 8 runs (153 to 305 atoms): 355 to 768 s each on 32 vCPUs (AMD EPYC).", "HSE06 single point in our DFT code, 5 runs (152 to 153 atoms): 356 to 815 s each on 60 vCPUs (AMD EPYC, Intel Xeon).", "HSE06 single point in our DFT code, 5 runs (152 to 153 atoms): 180 to 254 s each on 32 vCPUs (AMD EPYC).", "HSE06 single point in our DFT code (2 atoms): 6 s on 16 vCPUs (AMD EPYC).", "r²SCAN single point in our DFT code, 4 runs (304 to 305 atoms): 423 to 767 s each on 32 vCPUs (AMD EPYC).", "r²SCAN band edges of a bulk crystal in our DFT code, 2 runs (4 atoms): 8 to 9 s each on 16 vCPUs (AMD EPYC).", "HSE06 band edges of a bulk crystal in our DFT code (4 atoms): 20 s on 16 vCPUs (AMD EPYC)."]}